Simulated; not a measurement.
{"step": "Al(CH3)2Cl* → Al(CH3)2* + Cl*", "face": "θ-CuAl₂(101)", "about": "Part of a network of reactions for the thermal atomic layer deposition of CuAl2 on itself. The slab was cut from the crystal at rev-vdW-DF2's lattice (a = 6.044, c = 4.870 Å), and is 6.3 Å thick, with its lowest 42% of atoms held and Al and Cu outermost. In rev-vdW-DF2 its surface energy is 20% above that of the lowest face that was tried, (001), at chemical potentials midway between those of the film's equilibria with its two neighbouring solids. In rev-vdW-DF2's tests of this slab with Cl, CO and an adatom, a finer k-mesh than the energies' moved an energy of adsorption by up to 0.03 eV (2.5%), a wider cell (where the site was the same) by 0.01 eV (1.1%), and more held layers by 0.11 eV (10.4%), where the percentages are of those energies' mean size. By rev-vdW-DF2's static energies this ending would take up more Al even at the film's Al-poor limit, so a lone fragment here binds to a face that would probably be partly covered. The film is taken to be this form of the crystal, though it may grow in another, or be amorphous.", "method": "Plane-wave PAW DFT in our DFT code. rev-vdW-DF2 made the structures and vibrations, from starts that learned potentials proposed, and r²SCAN+rVV10, optB88-vdW and RPBE are single points on those structures. optB88-vdW is close kin to rev-vdW-DF2, so their agreement shows little, and RPBE has no dispersion, so it binds large fragments too weakly. A star marks what is adsorbed. Each fragment is alone in its cell on a clean face, where a film that grows is crowded and rough. Energies are electronic, with no zero-point energy unless they say so. The slab is Al48Cu24, with its lowest 30 atoms held, in a cell of 1.41 nm² by 22.5 Å, with a dipole correction. Its k-mesh is 2×2 shifted for structures and 3×3 shifted for energies, which are extrapolated from a Gaussian smearing of 0.2 eV. Each energy had a search for lower electronic states. rev-vdW-DF2's also tested for a magnet, and the other methods have spin only where it found one. Wavenumbers are with the slab held still, so by the reduced mass the stretch of a bond to one of its atoms is too low, by up to about half where that atom is much the lighter. Reactants and products are each at their lowest found, and apart, from runs that aren't among those timed here. For a metal complex that any cycle doses, a whole silane, H2, O2, O3 and N2O, that is only among the forms in which it lands from the gas. Free molecules and solids were relaxed in rev-vdW-DF2 too, in cells and meshes of their own, and each method has one cutoff for them and the slab. Atoms count as bonded within 1.22 times the sum of their covalent radii plus 0.1 Å, and hollows of different stacking aren't told apart.", "search": "The learned potential PET-MAD began 18 scans and 40 guesses with the bonds half made, and refined the lowest, which it also tried at 24 other places. Another learned potential climbed from 32 copies of the lowest tops. DFT tried 3 of the lowest paths, and a lower one may exist. Moves between sites and conformers are taken to be faster than the step. One calculator jumped between all these structures, which is the likely cause of any warning on its trajectory's energy.", "known_errors": ["Against 15 barriers of small molecules on Ru, Rh, Ir and NiAl, derived from measurements (three are those of functionals that match molecular beams, one of them RPBE), the mean absolute error was 0.41 eV (46% of the mean size) in rev-vdW-DF2, 0.50 (55%) in r²SCAN+rVV10, 0.35 (39%) in optB88-vdW and 0.16 (18%) in RPBE. On average rev-vdW-DF2 put the 7 from the gas 0.56 eV (77%) too low, the 5 splittings on the surface 0.29 eV (31%) too low and the 3 recombinations 0.28 eV (22%) too high. In rev-vdW-DF2, 29 differences between them of over 0.2 eV (0.87 on average) were 58% off, and 86% had the right sign. So rev-vdW-DF2 missed our pass mark (0.2 eV and 25%, with differences under 50% off and 85% right in sign). RPBE met it. Trends between faces are barely tested. No measured case had a halogen, a precursor or a large ligand, or was on Mo or a silicide.", "In all 26 whole reactions that were checked against tabulated enthalpies (of metal halides, carbonyls and RuO₄), all four methods put the way from the gaseous precursor to the film too far uphill, by a mean 1.6 to 1.9 eV a molecule (47% to 57% of the mean size). Their spread doesn't show this error, and how it's shared among the steps is unknown.", "A random 162 steps were searched again on PET-MAD alone, about three times as hard and from another seed. In rev-vdW-DF2 its top was over 0.1 eV lower (about 14% of a typical barrier) in 24, and that much higher in 11. Only 10 of the lower ones were converged saddles that lead to the products, and those were at most 0.5 eV lower.", "As a test of the program alone, VASP made r²SCAN+rVV10 single points on the same structures for 1099 steps of smaller fragments without spin. Its barriers differed from our DFT code's by a mean 0.004 eV (0.6% of their mean size), and by at most 0.03."], "outcome": "The top is a saddle that was converged on DFT's forces, with a negative curvature along its mode. DFT relaxations from its two sides gave the structures before and after it. Those could stop at 0.05 eV/Å, so either may be a shelf and no true minimum.", "top_above_the_reactants_eV": {"rev-vdW-DF2": 0.06, "r²SCAN+rVV10": 0.03, "optB88-vdW": 0.06, "RPBE": 0.06, "range": "0.03 eV, of values near zero (0.03 eV without RPBE)"}, "top_above_the_free_molecule_eV": {"rev-vdW-DF2": -1.19, "r²SCAN+rVV10": -1.45, "optB88-vdW": -1.24, "RPBE": -0.42, "range": "1.03 eV, 96% of their mean size (0.26 eV without RPBE)", "signs": "agree"}, "reaction_energy_eV": {"rev-vdW-DF2": 0.12, "r²SCAN+rVV10": 0.08, "optB88-vdW": 0.13, "RPBE": 0.06, "range": "0.07 eV, of values near zero (0.05 eV without RPBE)", "signs": "agree"}, "rates": {"about": "By transition-state theory, at kT/h over the highest in free energy of the top and the two sides, with no tunnelling, diffusion or count of equivalent paths. Where two fragments meet, a constant is per site, and is to be multiplied by both coverages. The adsorbate's atoms vibrate harmonically on a rigid slab, with imaginary modes and those under 50 cm⁻¹ raised to that, which understates the entropy of what is loosely bound.", "°C": [200, 300, 400], "forward": {"rev-vdW-DF2_zero_point_change_to_the_top_eV": -0.02, "rev-vdW-DF2_prefactor_over_the_top_at_300_°C_per_s": "1.5e+13", "log10_rate_constant_per_s": {"rev-vdW-DF2": [12.7, 12.8, 12.9], "r²SCAN+rVV10": [13.0, 13.1, 13.1], "optB88-vdW": [12.6, 12.8, 12.9], "RPBE": [12.7, 12.8, 12.9], "range": [0.4, 0.3, 0.2], "range_without_RPBE": [0.4, 0.3, 0.2]}}, "backward": {"rev-vdW-DF2_zero_point_change_to_the_top_eV": 0.0, "rev-vdW-DF2_prefactor_over_the_top_at_300_°C_per_s": "2.3e+12", "log10_rate_constant_per_s": {"rev-vdW-DF2": [13.0, 12.9, 12.8], "r²SCAN+rVV10": [12.9, 12.8, 12.8], "optB88-vdW": [13.0, 13.0, 12.9], "RPBE": [12.4, 12.4, 12.4], "range": [0.6, 0.6, 0.5], "range_without_RPBE": [0.1, 0.2, 0.1]}}, "from_the_gas": {"about": "Of an ideal gas that is trapped at every collision, and then either leaves or takes this step, on 15 sites a nm².", "collisions_per_site_and_s_at_10_Pa": [8400.0, 7600.0, 7000.0], "log10_chance_per_collision": {"rev-vdW-DF2": [0.0, 0.0, 0.0], "r²SCAN+rVV10": [0.0, 0.0, 0.0], "optB88-vdW": [0.0, 0.0, 0.0], "RPBE": [-0.2, -0.6, -0.9], "range": [0.2, 0.6, 0.9], "range_without_RPBE": [0.0, 0.0, 0.0]}}}, "in_rev-vdW-DF2": {"apart": {"Al(CH3)2Cl*": "Al to 1 Al and 1 Cu; Cl to 1 Al", "Al(CH3)2*": "Al to 1 Al and 1 Cu", "Cl*": "Cl to 1 Al and 1 Cu"}, "along_the_path": {"before": {"eV_against_the_top_on_the_structures_mesh": -0.07, "parting_Al1–Cl10_Å": 2.51, "bonded": "Al to 1 Al and 1 Cu; Cl to 1 Al"}, "top": {"eV_against_the_top_on_the_structures_mesh": 0.0, "parting_Al1–Cl10_Å": 3.29, "bonded": "Al to 1 Al and 1 Cu; Cl to 1 Al"}, "after": {"eV_against_the_top_on_the_structures_mesh": -0.02, "parting_Al1–Cl10_Å": 3.88, "bonded": "Al to 1 Al and 1 Cu; Cl to 1 Al and 1 Cu"}}, "at_the_top": {"bonds_to_the_slab_Å": {"Al1–Cu(s)": [2.42], "Al1–Al(s)": [3.17], "Cl10–Al(s)": [2.2]}, "own_bonds_Å": {"Al1–C2": 1.97, "Al1–C6": 1.97}, "bader_charge_e": -0.24, "bader_charges_e": {"Al1": 2.03, "C2": -0.72, "C6": -0.73, "Cl10": -0.8}, "work_function_eV": {"clean": 4.6, "with_it": 4.67}, "d_band_centre_of_the_bonded_atoms_when_clean_eV": -3.3, "largest_move_of_a_slab_atom_Å": 0.15, "wavenumbers_cm-1": "51i 37 41 49 56 64 76 113 134 135 225 276 545 569 598 643 663 699 1165 1172 1387 1389 1393 1395 2915 2917 2986 2992 2999 3003", "structure_Å": "Al1 0.00 0.00 2.06; C2 -1.32 -1.07 3.06; H3 -2.19 -0.44 3.32; H4 -1.70 -1.93 2.50; H5 -0.89 -1.44 4.01; C6 1.35 1.11 2.97; H7 1.25 2.18 2.71; H8 1.26 1.02 4.06; H9 2.37 0.81 2.69; Cl10 2.09 -2.53 1.91; Cu(s) -0.14 -0.14 -0.35; Al(s) -1.52 1.87 0.01; Al(s) 1.51 -1.86 -0.10"}}, "notes": ["In rev-vdW-DF2, r²SCAN+rVV10, optB88-vdW the top lies below the reactants or the products, so the barrier is only the rise to the higher of those."], "run_times": ["a search for a fragment's poses with the learned potential PET-MAD (82 atoms): 858 s on 16 vCPUs (AMD EPYC).", "a search for a step's saddles with the learned potential PET-MAD (82 atoms): 279 s on 16 vCPUs (AMD EPYC).", "rev-vdW-DF2 search for a saddle and its ends in our DFT code, with the learned potential PET-MAD choosing the steps, 2 runs (82 atoms): 198 to 657 s each on 16 vCPUs (AMD EPYC, Intel Xeon).", "rev-vdW-DF2 relaxation of a slab in our DFT code (72 atoms): 53 s on 16 vCPUs (Intel Xeon).", "rev-vdW-DF2 single point on a slab in our DFT code, with a search for lower electronic states, 3 runs (72 to 82 atoms): 18 to 276 s each on 16 vCPUs (AMD EPYC, Intel Xeon).", "r²SCAN+rVV10 single point on a slab in our DFT code, with a search for lower electronic states, 2 runs (72 to 82 atoms): 152 to 174 s each on 16 vCPUs (Intel Xeon).", "optB88-vdW single point on a slab in our DFT code, with a search for lower electronic states, 2 runs (72 to 82 atoms): 28 to 73 s each on 16 vCPUs (AMD EPYC, Intel Xeon).", "RPBE single point on a slab in our DFT code, with a search for lower electronic states, 2 runs (72 to 82 atoms): 21 to 33 s each on 16 vCPUs (AMD EPYC).", "searches for saddles and their ends with a learned potential, and not DFT (82 atoms): 20 s on one shared H100.", "rev-vdW-DF2 force constants of an adsorbate by finite differences in our DFT code, 2 runs (82 atoms): 383 to 923 s each on 16 vCPUs (AMD EPYC, Intel Xeon)."]}